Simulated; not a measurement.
{"formula": "MgPdAgAu", "space_group": "F-43m", "property": "relaxed structure and formation energy", "method": {"name": "r²SCAN", "program": "dft", "known_error": "On alloys and other crystals with few anions or none in our tests, it missed measured formation enthalpies by 0.05 eV per atom and volumes by 1.5% on average. Its competing phases and elements may have used any of our builds. Put on one zero, their energies agreed within 0.13 meV per atom in nine of ten, but about one magnetic run in fifty ended in another state."}, "notes": ["A learned potential took the relaxation's first steps, and DFT finished it. No distortion of lower symmetry was looked for, except any that an order of spins or orbitals brings, so the crystal may be unstable against one.", "The values with spin–orbit coupling rest on a further run, with no atom moved. All the others leave it out.", "The hull is built from a list of measured and predicted phases of these elements, in the same method. Most of those were relaxed by a learned potential and then loosely by DFT, which in a few left the potential's cell as it was.", "In our tests the cohesive energies of 22 transition metals missed by 0.4 eV per atom on average, and a compound carries its elements' errors in proportion.", "The states at the Fermi level are averaged over about 0.1 eV.", "The formation energy is relative to hcp Mg, fcc Pd (ferromagnetic in r²SCAN, unlike the real metal; the moments lower that metal by about 10 meV per Pd atom), fcc Ag and fcc Au.", "Our list of phases has no other structure of this formula, so none was compared."], "caution": "Some of these results are doubtful; see the notes after them.", "values": {"formation_energy_eV_per_atom": -0.385, "energy_above_hull_meV_per_atom": 62, "cohesive_energy_eV_per_atom": 3.41, "band_gap_eV": 0.0, "states_at_fermi_level_per_eV_per_atom": 0.31, "unenhanced_sommerfeld_coefficient_mJ_per_K2_per_mol_of_atoms": 0.73, "density_g_per_cm3": 10.87, "volume_Å3_per_atom": 16.63, "magnetic_order": "none", "formation_energy_with_spin_orbit_eV_per_atom": -0.386, "band_gap_with_spin_orbit_eV": 0.0, "states_at_fermi_level_with_spin_orbit_per_eV_per_atom": 0.32, "dimensions_of_bonding": 3, "is_polar": false, "nearest_neighbours_Å": {"Mg–Au": 2.79, "Mg–Pd": 2.79, "Pd–Ag": 2.79}, "neighbours": {"Mg": "4 Pd at 2.79 Å, 4 Au at 2.79 Å and 6 Ag at 3.22 Å", "Pd": "4 Mg at 2.79 Å, 4 Ag at 2.79 Å and 6 Au at 3.22 Å", "Ag": "4 Pd at 2.79 Å, 4 Au at 2.79 Å and 6 Mg at 3.22 Å", "Au": "4 Mg at 2.79 Å, 4 Ag at 2.79 Å and 6 Pd at 3.22 Å"}, "lowest_mixture_of_other_formulas": [{"formula": "MgPdAu2", "space_group": "P4/mmm", "share_of_atoms": 0.5, "formation_energy_eV_per_atom": -0.536, "structure_is_from": "Alexandria"}, {"formula": "MgPd", "space_group": "Pm-3m", "share_of_atoms": 0.25, "formation_energy_eV_per_atom": -0.717, "structure_is_from": "the Materials Project"}, {"formula": "Ag", "share_of_atoms": 0.25}], "energy_above_that_mixture_meV_per_atom": 62}, "structure": {"cell": {"a": 6.432}, "sites": [["Mg", "4a", 0, 0, 0], ["Pd", "4c", 0.25, 0.25, 0.25], ["Ag", "4b", 0.5, 0.5, 0.5], ["Au", "4d", 0.75, 0.75, 0.75]], "relaxed_in": "r²SCAN", "before_relaxation": {"source": "a calculated one from the Open Quantum Materials Database", "space_group": "F-43m", "cell": {"a": 6.483}, "sites": [["Mg", "4a", 0, 0, 0], ["Pd", "4c", 0.25, 0.25, 0.25], ["Ag", "4b", 0.5, 0.5, 0.5], ["Au", "4d", 0.75, 0.75, 0.75]]}}, "notes_on_the_results": {"notes": ["In a separate calculation of its elastic constants at 0 K, a strain lowered the structure's energy, so it came out mechanically unstable. These values are for it undistorted.", "No lower state came from starting with parallel spins."]}, "run_times": {"relaxation_and_ground_state": ["The learned potential PET-MAD, first guess at the structure, which DFT may not use (4 atoms): 9 s on 4 vCPUs (AMD EPYC).", "r²SCAN single point, 4 runs (4 atoms): from 6 s (5×5×5 k-mesh, spin-polarised) to 9 s (8×8×8 k-mesh, spin-polarised, light settings) on 4 vCPUs (AMD EPYC), summing to 29 s.", "r²SCAN relaxation, 2 runs (4 atoms): 18 s (8×8×8 k-mesh, 5 steps) and 23 s (15×15×15 k-mesh, 4 steps) on 4 vCPUs.", "r²SCAN single point with band energies (4 atoms, 9×9×9 k-mesh, bands at 132 k-points): 14 s on 4 vCPUs (AMD EPYC).", "r²SCAN single point with density of states (4 atoms, 13×13×13 k-mesh): 13 s on 4 vCPUs (AMD EPYC).", "r²SCAN+SOC single point with density of states (4 atoms, 13×13×13 k-mesh): 13 s on 16 vCPUs (AMD EPYC).", "Together these used 11 vCPU-minutes."]}}